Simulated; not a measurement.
{"formula": "Sr4CaF10", "space_group": "I4/m", "property": "relaxed structure and formation energy", "method": {"name": "r²SCAN", "program": "dft", "known_error": "On oxides and halides in our tests, it missed measured formation enthalpies by 0.07 eV per atom and volumes by 1% on average. Its competing phases and elements may have used one too. Put on one zero, their energies agreed within 0.13 meV per atom in nine of ten, but about one magnetic run in fifty ended in another state."}, "notes": ["A learned potential took the relaxation's first steps, and DFT finished it. No distortion of lower symmetry was looked for, except any that an order of spins or orbitals brings, so the crystal may be unstable against one.", "The hull is built from a list of measured and predicted phases of these elements, in the same method. Most of those were relaxed by a learned potential and then loosely by DFT, which in a few left the potential's cell as it was.", "A label such as F1 counts that element's sites, in the structure's order.", "The formation energy is relative to fcc Sr (ferromagnetic in r²SCAN, unlike the real metal; the moments lower that metal by about 8 meV per Sr atom), fcc Ca and F₂ molecules.", "Our list of phases has no other structure of this formula, so none was compared.", "The gap of a halide in r²SCAN is typically 25 to 35% too narrow, by our tests."], "values": {"formation_energy_eV_per_atom": -4.233, "energy_above_hull_meV_per_atom": 8, "cohesive_energy_eV_per_atom": 5.44, "band_gap_eV": 7.64, "gap_is_direct": false, "least_direct_gap_eV": 7.76, "density_g_per_cm3": 4.12, "volume_Å3_per_atom": 15.62, "magnetic_order": "none", "dimensions_of_bonding": 3, "is_polar": false, "nearest_neighbours_Å": {"Ca–F": 2.4, "Sr–F": 2.49}, "neighbours": {"Sr": "8 F (4 at 2.49, 2 at 2.50 and 2 at 2.51 Å) [SrF₈ cube]", "Ca": "8 F at 2.40 Å [CaF₈ cube]", "F1": "4 Sr at 2.49 Å", "F2": "1 Ca at 2.40 Å and 3 Sr (1 at 2.49, 1 at 2.50 and 1 at 2.51 Å)"}, "lowest_mixture_of_other_formulas": [{"formula": "SrF2", "space_group": "Fm-3m", "share_of_atoms": 0.8, "formation_energy_eV_per_atom": -4.24, "structure_is_from": "the Materials Project"}, {"formula": "CaF2", "space_group": "Fm-3m", "share_of_atoms": 0.2, "formation_energy_eV_per_atom": -4.245, "structure_is_from": "the Materials Project"}], "energy_above_that_mixture_meV_per_atom": 8}, "structure": {"cell": {"a": 9.046, "c": 5.725}, "sites": [["Sr", "8h", 0.2021, 0.3993, 0], ["Ca", "2a", 0, 0, 0], ["F", "4d", 0, 0.5, 0.25], ["F", "16i", 0.0975, 0.194, 0.2422]], "relaxed_in": "r²SCAN", "before_relaxation": {"source": "a calculated one from the Alexandria database", "space_group": "I4/m", "cell": {"a": 9.157, "c": 5.791}, "sites": [["Sr", "8h", 0.2016, 0.3996, 0], ["Ca", "2a", 0, 0, 0], ["F", "4d", 0, 0.5, 0.25], ["F", "16i", 0.0978, 0.1941, 0.2426]]}}, "notes_on_the_results": {"notes": ["Through its 8 F, Sr shares edges with 9 Sr and 3 Ca. Through its 8 F, Ca shares edges with 12 Sr.", "The relaxed crystal is itself among the listed phases, one from Alexandria.", "No moments survive from a start with parallel spins.", "The band gap is indirect, from the zone-boundary point k = (1, 0, 0) to Γ. The least direct gap lies at Γ. Here k is in the reciprocal axes of the conventional cell."]}, "run_times": {"relaxation_and_ground_state": ["The learned potential PET-MAD, first guess at the structure, which DFT may not use (15 atoms): 12 s on 4 vCPUs (AMD EPYC).", "r²SCAN single point, 2 runs (15 atoms): 12 s (160 k-points) and 14 s (45 k-points, spin-polarised) on 4 vCPUs (AMD EPYC).", "r²SCAN relaxation (15 atoms, 45 k-points, 4 steps): 12 s on 4 vCPUs (AMD EPYC).", "r²SCAN single point with band energies, 2 runs (15 atoms, 45 k-points): 8 s (bands at 12 k-points) and 14 s (bands at 42 k-points) on 4 vCPUs (AMD EPYC).", "Together these used 4.8 vCPU-minutes."]}}